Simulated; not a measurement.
{"formula": "Hf2Pd3Cu4", "space_group": "C2/m", "property": "plasma frequency and Fermi velocity", "method": {"name": "r²SCAN", "program": "The DFT code and BoltzTraP2 26.3.1", "known_error": "In our tests on 28 metals, its plasma frequencies missed the measured ones by 13% in the median and were mostly too high, most of all in the magnets Fe and FeSn, at 1.7 and 2.6 times the measured."}, "notes": ["BoltzTraP2 interpolated the bands from 1214 irreducible k-points. The sums over the Fermi surface are at 300 K, without spin–orbit coupling. The plasma frequency is Drude's, unscreened. All electrons are taken to have one mean free path λ, which isn't calculated. Correlations that make electrons heavier are left out."], "values": {"plasma_frequency_eV": 3.88, "rms_fermi_velocity_1e5_m_per_s": 5.51, "resistivity_times_mean_free_path_1e-16_ohm_m2": 19.3, "lowest_plasma_frequency_eV": 3.48, "highest_plasma_frequency_eV": 4.4, "resistivity_times_mean_free_path_along_best_axis_1e-16_ohm_m2": 15.8, "resistivity_times_mean_free_path_along_worst_axis_1e-16_ohm_m2": 24.2}, "structure": {"cell": {"a": 8.872, "b": 3.819, "c": 8.316, "beta": 110.81}, "sites": [["Hf", "4i", 0.3325, 0, 0.773], ["Pd", "2a", 0, 0, 0], ["Pd", "4i", 0.3352, 0, 0.437], ["Cu", "4i", 0.0044, 0, 0.6682], ["Cu", "4i", 0.3332, 0, 0.1075]], "relaxed_in": "r²SCAN", "starting_structure": "a calculated one from the Alexandria database"}, "ground_state": {"method": "r²SCAN", "program": "dft", "energy_above_hull_meV_per_atom": 88, "magnetic_order": "none"}, "notes_on_the_results": {"notes": ["The plasma frequency is 4.40 eV along b, 3.70 at 17° from the normal to the bc plane and 3.48 at 17° from c, with a root mean square of 3.88. On their own k-mesh, these sums have 0.28 states per eV and atom at the Fermi level.", "The resistivity times λ is 15.8 × 10⁻¹⁶ Ω m² along b, 19.6 normal to the bc plane and 24.2 along c, with a harmonic mean of 19.3."]}, "run_times": {"this_property": ["r²SCAN single point with band energies, 6 runs (9 atoms, 320 k-points): from 12 s (bands at 164 k-points) to 22 s (bands at 607 k-points) on 16 vCPUs (AMD EPYC), summing to 1.8 min.", "BoltzTraP2, band interpolation and Boltzmann transport, 3 runs (9 atoms, 5 bands): from 6 s (164 irreducible k-points) to 11 s (1,214 irreducible k-points) on 4 vCPUs (AMD EPYC), summing to 24 s.", "Together these used 30 vCPU-minutes."]}}